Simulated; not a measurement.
{"material": "amorphous Ni₅₄Si₃₄B₁₂", "nominal_atomic_percent": {"B": 12.0, "Ni": 54.0, "Si": 34.0}, "how_its_cells_were_made": "The learned potential PET-MAD-S 1.6 cooled 6 melts of about 100 atoms (starting temperature 2100 to 2500 K) at 59 to 69 K/ps, with its pressure corrected to DFT's, to 45% of their starting temperature, and then to 300 K in a few ps. VASP, in r²SCAN at one k-point, without spin, then relaxed each glass's atoms and volume at 0 K. So fast a quench leaves more disorder than a real glass has, and the composition may really crystallise or unmix.", "cell": "Number 3 of 6. One cell's values scatter about the glass's.", "atoms_in_the_cell": {"B": 12, "Ni": 54, "Si": 34}, "structure": {"method": "A learned potential's quench, relaxed in r²SCAN by VASP.", "cubic_cell_side_angstrom": 10.25, "positions_angstrom": {"B": [[3.23, 0.34, 10.13], [6.78, 6.45, 9.66], [0.34, 8.59, 0.4], [1.79, 9.6, 0.43], [3.87, 8.11, 9.14], [2.6, 9.37, 9.07], [8.19, 6.57, 8.68], [8.13, 6.99, 0.29], [4.2, 7.85, 0.64], [2.91, 7.3, 1.73], [2.02, 4.76, 3.44], [5.25, 7.27, 9.6]], "Ni": [[6.84, 5.19, 7.91], [7.6, 8.15, 6.55], [6.83, 8.51, 8.89], [4.35, 1.95, 0.28], [8.63, 8.94, 0.27], [9.42, 4.83, 8.38], [9.56, 6.86, 7.14], [7.96, 9.53, 4.44], [9.95, 6.99, 9.67], [3.02, 1.25, 4.5], [9.5, 2.71, 6.37], [8.34, 5.49, 3.46], [0.08, 4.07, 2.26], [4.57, 7.82, 2.69], [1.03, 4.51, 10.03], [2.53, 5.27, 5.49], [2.42, 0.87, 1.61], [7.86, 3.25, 2.36], [7.18, 0.73, 8.41], [8.52, 7.97, 2.61], [1.35, 3.26, 4.73], [6.3, 1.32, 2.2], [1.0, 8.25, 2.23], [3.64, 6.0, 9.01], [5.78, 2.97, 8.71], [2.57, 3.47, 1.83], [2.32, 4.23, 7.83], [1.41, 0.92, 9.35], [5.41, 1.68, 6.64], [2.1, 7.64, 10.17], [8.35, 4.86, 5.89], [8.4, 2.72, 8.95], [5.69, 4.07, 5.84], [9.86, 0.73, 7.66], [4.74, 10.01, 8.93], [0.29, 1.68, 3.15], [4.61, 9.85, 1.31], [2.48, 7.05, 3.78], [6.39, 7.9, 1.02], [9.88, 9.12, 6.01], [0.08, 0.12, 1.31], [3.91, 3.81, 3.93], [3.86, 9.98, 6.34], [2.6, 7.95, 7.58], [1.84, 9.26, 5.01], [7.21, 5.47, 1.29], [1.63, 5.85, 1.74], [0.37, 5.64, 4.26], [5.73, 8.44, 4.9], [1.88, 1.93, 7.02], [7.27, 2.23, 4.77], [5.07, 7.58, 7.45], [5.2, 3.82, 1.68], [4.78, 6.06, 4.53]], "Si": [[6.63, 10.19, 0.3], [9.06, 8.85, 8.23], [6.3, 4.27, 3.66], [7.31, 3.04, 7.0], [1.14, 7.23, 5.78], [6.57, 6.29, 5.9], [0.78, 2.36, 0.93], [1.29, 6.21, 8.29], [6.01, 9.67, 6.95], [5.36, 0.66, 4.57], [0.43, 2.85, 8.54], [6.83, 2.54, 0.37], [5.54, 4.9, 9.9], [8.13, 0.63, 6.22], [8.96, 4.11, 0.4], [3.65, 7.8, 5.54], [0.69, 1.04, 5.29], [1.56, 9.92, 7.29], [8.83, 7.23, 4.86], [4.14, 1.9, 2.65], [4.28, 5.44, 6.95], [0.44, 4.7, 6.38], [10.09, 9.61, 3.63], [3.73, 1.85, 8.32], [8.39, 1.07, 3.04], [3.56, 3.08, 6.03], [3.84, 5.51, 2.41], [9.18, 0.79, 9.8], [9.3, 3.46, 4.21], [3.31, 3.92, 9.96], [9.67, 6.27, 1.69], [6.42, 9.35, 2.81], [2.94, 9.45, 3.08], [6.55, 6.84, 3.18]]}}, "density": {"method": "The volume that VASP's r²SCAN gave after the learned potential's quench.", "known_error": "Against 31 measured amorphous metals it was 3% high on average, and its root-mean-square error in a change was 9%.", "g_per_cm3": 6.56}, "resistivity": {"method": "Calculated by the Kubo–Greenwood formula, in r²SCAN without spin, by our plane-wave PAW DFT code, at 500 eV on a shifted 3×3×3 mesh. The formula's delta function is broadened to a half-width of 0.1 eV at 1/e of its height. The conductivity is averaged over the axes. The structure is VASP's relaxed one, with no thermal motion, so the temperature enters only by the Fermi function. Spin–orbit coupling, localisation beyond the cell, and a real sample's impurities, voids and surfaces are left out.", "known_error": "It narrowly missed our bar on 93 measured amorphous metals with under 40% of Mn, Fe and Co. It was about 10% low on average, and the root-mean-square error of the logarithm was 26% (32% among films), against 53% for one constant. By a split made afterwards, the 71 that are based on transition metals give 21% against 28%, with 83% of clearly different pairs in the right order, where our bar is 85%. All ten that measure over 300 µΩ cm came out at 0.4 to 0.7 of that. Only one of the 93 held nitrogen, and none was a boride or phosphide of an early transition metal.", "cautions": ["Some of these results are doubtful; see the notes after them."], "at_300_k_microohm_cm": 187.0, "at_other_broadenings_microohm_cm": {"0.05 eV": 250.0, "0.2 eV": 167.0, "0.4 eV": 170.0}, "notes_on_the_results": {"cautions": ["In this cell, the program found no broadening at which the conductivity is level at 300 K.", "Halving or doubling the broadening changes it by over a fifth, so it isn't converged.", "Among the checked alloys that were calculated at 100 to 200 µΩ cm, one constant did as well as this method (22%), so a small difference from another such alloy may not be real."]}}, "density_of_states": {"method": "Our sums over the same levels, in r²SCAN without spin, by our plane-wave PAW DFT code, each broadened by exp(−x²/s²) with s = 0.15 eV, and counting both spins.", "known_error": "It wasn't checked against measurements. A measured Sommerfeld coefficient is larger than the bare one, by the electrons' coupling to vibrations and spins.", "at_the_fermi_level_per_ev_and_atom": 0.33}, "run_times": ["r²SCAN ground state and Kubo–Greenwood sums in our DFT code (100 atoms): 144 s on 16 vCPUs (AMD EPYC)."]}